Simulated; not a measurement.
{"formula": "Ca4Nb2O9", "space_group": "P2_1/c", "property": "point defect", "of": {"defect": "O vacancy", "site": ["O", "4e", 0.479, 0.2133, 0.2175]}, "method": {"name": "DD-RSH-CAM supercell at one k-point, with the atoms held where r²SCAN left them after a search in PBEsol, and corrected for its size", "program": "VASP 6.6.1, with our DFT code for the band gap and the permittivities, and pydefect 0.10.1 for the correction", "known_error": "Seven anion vacancies' levels were 0.2 eV from measured ones on average."}, "notes": ["VASP then ran DD-RSH-CAM on three of the defect's structures and on the perfect cell, with the atoms held. Those are the states that were stable in r²SCAN or might become so, and the hybrid hasn't tested any other charge. The valence-band top is the perfect cell's highest level, moved by r²SCAN's step from its k-point to the true top, and the gap of 6.3 eV is DD-RSH-CAM's by our DFT code. DD-RSH-CAM's share of exact exchange falls from 100% at short range to 24% at long range, which is the inverse of the crystal's electronic permittivity, and is half way between at 0.3 Å. Where a band edge is made of d levels whose shell isn't full, DD-RSH-CAM's gap can be far too wide: by 1 to 3 eV in the monoxides from MnO to NiO (Liu et al., 2020, J. Phys.: Condens. Matter 32, 015502). In our tests it is 0.7 eV too wide in TiO₂, whose shell is empty, and in LiCoO₂, whose cobalt has no moment, it is 6.5 eV where HSE06 gives 4.2.", "The remaining notes are on the crystal's structure and ground state.", "In a wide-gap oxide of Ti, V, Nb, Ta, Mo or W, the gap in r²SCAN is typically 0 to 15% below the measured edge of absorption, by our tests."], "caution": "Some of these results are doubtful; see the notes after them.", "structure": {"cell": {"a": 9.82, "b": 5.522, "c": 17.049, "beta": 123.98}, "sites": [["Ca", "2a", 0, 0, 0], ["Ca", "2d", 0.5, 0, 0.5], ["Ca", "4e", 0.0449, 0.0204, 0.3917], ["Ca", "4e", 0.2865, 0.5022, 0.7705], ["Ca", "4e", 0.3776, 0.0165, 0.0738], ["Nb", "4e", 0.1768, 0.5103, 0.3371], ["Nb", "4e", 0.3301, 0.5082, 0.1621], ["O", "4e", 0.0474, 0.7005, 0.7502], ["O", "4e", 0.1244, 0.616, 0.4246], ["O", "4e", 0.1714, 0.1699, 0.5515], ["O", "4e", 0.1995, 0.7019, 0.6291], ["O", "4e", 0.2232, 0.0926, 0.7342], ["O", "4e", 0.2636, 0.2096, 0.4026], ["O", "4e", 0.3798, 0.6778, 0.3989], ["O", "4e", 0.4435, 0.6183, 0.1066], ["O", "4e", 0.479, 0.2133, 0.2175]], "relaxed_in": "r²SCAN", "starting_structure": "a calculated one from the Materials Project"}, "values": {"host_band_gap_eV": 6.25, "stable_charges": [2, 1, 0], "further_charges_may_be_stable": true, "transition_levels": [{"charges": "+2/+1", "above_valence_band_eV": 4.8, "below_conduction_band_eV": 1.45}, {"charges": "+1/0", "above_valence_band_eV": 5.25, "below_conduction_band_eV": 1.01}]}, "ground_state": {"method": "r²SCAN", "program": "our DFT code", "energy_above_hull_meV_per_atom": 0, "magnetic_order": "none"}, "notes_on_the_results": {"notes": ["Charges from +2 to 0 were calculated, in a supercell of 120 atoms whose images lie 11.0 Å apart. There, at one mean-value k-point, away from Γ, VASP relaxed eight defect structures with PBEsol, and then, with r²SCAN, the best at each charge that the defect held. A relaxation stops, often at its first step in the second functional, once it is predicted to gain under 4 meV more in the first or 8 meV in the second, and that gain is counted. One that runs out of steps may have up to 50 meV left. The size correction (after Kumagai and Oba) uses a static permittivity of 21 to 51 by axis. Of three sites it is on the one that is lowest at a charge of +2, by 0.13 and 0.16 eV in PBEsol. Its other charges were started only there, and on another site its levels may differ. Of the nine sites that O has, only three were calculated.", "As the Fermi level rises through the gap, the defect's charge goes from +2 to +1, then 0. (+2/+1) lies 4.80 eV above the valence-band top and 1.45 eV below the conduction-band bottom. (+1/0) lies 5.25 eV above the valence-band top and 1.01 eV below the conduction-band bottom. No negative state was found to be stable in the gap.", "Counting from the valence-band top, the study from r²SCAN's energies, in HSE06's gap of 4.9 eV, has (+2/+1) at 3.81 eV; (+1/0) at 4.26 eV. That puts (+2/+1) 1.14 eV and (+1/0) 0.69 eV below HSE06's conduction-band bottom.", "At a charge of +2, its 2 nearest Nb (at first 2.03 to 2.17 Å away) move about 0.25 Å outwards, and its nearest Ca (at first 2.33 Å away) moves about 0.2 Å outwards. At a charge of +1, with one unpaired electron and 46% of the atoms' spin on one Nb, its 2 nearest Nb (at first 2.03 to 2.17 Å away) move about 0.15 Å outwards, and its nearest Ca (at first 2.33 Å away) moves about 0.05 Å outwards. At a charge of 0, its 2 nearest Nb (at first 2.03 to 2.17 Å away) move about 0.05 Å outwards, and its nearest Ca (at first 2.33 Å away) moves by under 0.05 Å on average.", "At a charge of +1, DD-RSH-CAM leaves a force of 0.8 eV/Å, net of any in the perfect cell, on an atom, so that state might gain up to some tenths of an eV by relaxing.", "No run was made at a negative charge, since the search stops where PBEsol shows no level of the defect's own for more electrons, so such a state isn't ruled out."]}, "run_times": {"this_property": ["Our DFT code, r²SCAN DFPT permittivity and Born charges with their ground state (60 atoms, 16 k-points, further k-points of its own for the field's response): 57 s on 16 vCPUs (AMD EPYC).", "Our DFT code, RPA@r²SCAN dielectric matrix at one q-point with its ground state (60 atoms, 2 k-points, 3,198 empty bands, 100 eV screening cutoff): 6.8 min on 16 vCPUs (AMD EPYC).", "Our DFT code, DD-RSH-CAM single point (60 atoms, 8 k-points): 4.4 min on 32 vCPUs (AMD EPYC).", "Our DFT code, DD-RSH-CAM's screened stand-in single point with band energies (60 atoms, 8 k-points, bands at 4 k-points): 6.8 min on 32 vCPUs (AMD EPYC).", "Our DFT code, r²SCAN single point (60 atoms, 16 k-points): 16 s on 16 vCPUs (AMD EPYC).", "Our DFT code, HSE06 single point with band energies (60 atoms, 8 k-points, bands at 4 k-points): 5.8 min on 32 vCPUs (AMD EPYC).", "Our DFT code, r²SCAN single point with band energies (60 atoms, 30 k-points, bands at 4 k-points): 19 s on 16 vCPUs (AMD EPYC).", "Our DFT code, r²SCAN DFPT Γ-point phonons, permittivity and Born charges with their ground state (60 atoms, 16 k-points, further k-points of its own for the field's response): 6.7 min on 16 vCPUs (AMD EPYC).", "pydefect, finite-size charge corrections, 10 runs: 2 to 4 s each on 4 vCPUs, summing to 33 s.", "Its runs, timed or not, include those on the perfect crystal, and the semilocal search for the defect's structures."]}}